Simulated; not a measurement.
{"formula": "ZrZn", "space_group": "Pm-3m", "property": "surface energy and work function", "of": {"face": "(1 0 0)", "terminations": ["Zr, with Zn at 1.66 Å beneath it as cut", "Zn, with Zr at 1.66 Å beneath it as cut"]}, "method": {"name": "r²SCAN on a slab", "program": "dft", "known_error": "In our r²SCAN tests, work functions were 0.2 eV too low on average and up to 0.7 (37 faces of 16 crystals), and five elements' mean surface energies within 21% of measurement; compounds' are untested."}, "notes": ["The surface stress is rough: in our test on one face of a metal, it went from 0.8 to 1.9 N/m with the mesh and the thickness.", "The cut breaks 36.2 Zr–Zn (2.88 Å), 9.1 Zn–Zn (3.32 Å) and 9.1 Zr–Zr (3.32 Å) bonds per nm², for the two new faces together.", "The slab's two sides differ, so its energy and stress are their means, and any pair of numbers is in the order of the terminations.", "The slab is bare and stoichiometric. A learned potential (PET-OMat) chose its cut and starting positions, from which r²SCAN relaxed it, with its middle held. A reconstruction may have been missed, and no other thickness was tried."], "structure": {"cell": {"a": 3.323}, "sites": [["Zr", "1a", 0, 0, 0], ["Zn", "1b", 0.5, 0.5, 0.5]], "relaxed_in": "r²SCAN", "starting_structure": "a measured one from the Crystallography Open Database", "slab": {"atoms": 10, "thickness_A": 16.6, "surface_cell": {"a": 3.32, "b": 3.32, "gamma": 90.0}}}, "values": {"mean_surface_energy_J_per_m2": 2.04, "work_function_eV": [4.03, 4.23], "mean_tensile_surface_stress_averaged_over_directions_N_per_m": 2.8, "outer_atoms_move_out_from_slab_middle_A": [{"Zr": -0.06}, {"Zn": 0.03}]}, "ground_state": {"method": "r²SCAN", "program": "dft", "energy_above_hull_meV_per_atom": 0, "magnetic_order": "none"}, "run_times": {"this_property": ["The learned potential PET-OMat, first guess at the structure, which DFT may not use (2 atoms): 10 s on 4 vCPUs (Intel Xeon).", "The learned potential PET-OMat, screening and relaxations of candidate slabs, 3 runs (at most 112 atoms): from 21 s (1 face) to 45 s (7 faces) on 16 vCPUs (AMD EPYC), summing to 90 s.", "r²SCAN relaxation in a fixed cell, 4 runs (cell with vacuum): from 9 s (10 atoms, 121 k-points, 3 steps) to 37 s (32 atoms, 40 k-points, 5 steps) on 16 vCPUs (AMD EPYC), summing to 78 s.", "r²SCAN single point, 3 runs (cell with vacuum): from 9 s (16 atoms, 144 k-points) to 36 s (32 atoms, 84 k-points) on 16 vCPUs (AMD EPYC), summing to 61 s.", "r²SCAN single point, 5 runs: from 12 s (2 atoms, 5,780 k-points) to 38 s (4 atoms, 2,856 k-points) on 4 vCPUs (AMD EPYC), summing to 1.9 min.", "Together these used 69 vCPU-minutes.", "These runs were for 4 cuts of its faces together."]}}